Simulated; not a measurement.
{"material": "amorphous Ge₃₆As₂₈Te₂₆S₁₀", "nominal_atomic_percent": {"As": 28.0, "Ge": 36.0, "S": 10.0, "Te": 26.0}, "how_its_cells_were_made": "A learned potential (a NEP) cooled 6 melts of about 100 atoms (starting temperature 1200 K) at 0.7 K/ps, under 0.3 GPa, and another, PET-MAD, annealed them. VASP, in r²SCAN+rVV10 without spin, then relaxed each glass's atoms and volume at 0 K. The melts were cooled under a load, which was chosen to bring six trial glasses near their measured densities. So fast a quench leaves more disorder than a real glass has, and the composition may really crystallise or unmix.", "cell": "Number 5 of 6. One cell's values scatter about the glass's.", "atoms_in_the_cell": {"As": 28, "Ge": 36, "S": 10, "Te": 26}, "structure": {"method": "A learned potential's quench, last relaxed in r²SCAN+rVV10 by our DFT code.", "cubic_cell_side_angstrom": 13.987, "positions_angstrom": {"As": [[9.73, 9.32, 0.93], [9.85, 11.28, 6.51], [7.4, 6.7, 1.55], [5.01, 0.74, 4.52], [1.23, 12.34, 10.66], [9.35, 1.79, 4.99], [3.76, 7.98, 5.43], [6.17, 8.09, 8.78], [1.17, 3.01, 2.4], [2.45, 2.33, 5.82], [2.35, 5.8, 11.56], [3.03, 6.06, 1.46], [6.16, 11.61, 10.03], [13.7, 12.0, 7.49], [2.19, 7.82, 9.99], [2.72, 3.76, 0.61], [4.43, 4.89, 10.55], [1.82, 3.45, 7.91], [6.88, 0.06, 13.0], [3.31, 5.99, 6.77], [5.41, 9.36, 10.8], [11.45, 5.16, 7.35], [13.39, 10.68, 1.14], [9.4, 6.39, 6.93], [1.95, 4.32, 4.38], [7.43, 8.28, 11.74], [1.39, 13.5, 8.49], [4.91, 2.8, 5.88]], "Ge": [[5.01, 9.37, 7.05], [12.67, 5.82, 9.52], [12.25, 0.49, 1.84], [13.48, 4.68, 1.71], [0.72, 6.84, 1.68], [12.1, 1.62, 13.57], [3.45, 2.83, 9.65], [9.85, 7.9, 8.92], [13.27, 9.54, 11.12], [6.19, 10.85, 5.47], [0.18, 1.73, 8.44], [8.17, 4.87, 10.53], [5.89, 13.22, 1.41], [2.77, 13.89, 11.79], [8.29, 10.16, 13.06], [13.16, 13.24, 5.47], [7.88, 12.21, 11.7], [7.56, 9.13, 2.13], [8.61, 1.91, 8.68], [3.62, 7.06, 13.3], [4.41, 4.31, 3.99], [13.78, 9.57, 4.14], [9.5, 1.31, 12.99], [6.14, 6.99, 13.41], [4.16, 6.71, 8.94], [12.2, 11.83, 13.21], [5.17, 13.58, 11.24], [1.31, 10.46, 6.29], [1.85, 11.32, 1.57], [2.74, 12.15, 5.08], [10.51, 2.09, 2.77], [13.01, 5.79, 5.37], [7.49, 0.22, 4.53], [10.78, 11.28, 9.09], [0.26, 8.64, 0.09], [11.03, 2.73, 7.94]], "S": [[4.2, 13.45, 6.25], [9.24, 2.88, 10.73], [9.46, 7.1, 0.54], [12.51, 2.59, 9.72], [8.83, 9.89, 9.16], [2.14, 2.04, 11.32], [7.88, 12.93, 2.77], [13.19, 7.62, 12.43], [11.15, 10.41, 11.81], [1.18, 7.78, 3.66]], "Te": [[12.91, 1.88, 6.05], [5.74, 6.62, 4.33], [1.05, 6.97, 7.7], [6.84, 4.52, 12.8], [12.38, 8.57, 8.71], [8.87, 3.11, 1.03], [5.45, 1.22, 9.17], [2.74, 13.63, 0.4], [6.03, 10.61, 0.45], [11.69, 8.14, 4.98], [10.29, 12.92, 0.65], [4.41, 10.97, 3.47], [5.03, 3.13, 1.73], [2.59, 9.51, 13.22], [9.66, 13.49, 10.28], [13.1, 13.8, 11.66], [3.12, 10.62, 8.35], [1.02, 13.46, 3.55], [13.01, 4.04, 13.2], [7.59, 4.59, 7.78], [7.95, 3.96, 4.73], [8.18, 9.37, 4.67], [10.29, 6.43, 11.05], [11.0, 12.34, 4.4], [7.7, 12.73, 6.81], [11.38, 4.69, 3.29]]}}, "density": {"method": "The volume that VASP's r²SCAN+rVV10 gave after the learned potential's quench.", "known_error": "It was about 4% under the measured density in 32 chalcogenide glasses and films.", "g_per_cm3": 5.07}, "thermal_conductivity": {"method": "Calculated by the harmonic theory of Allen and Feldman, in r²SCAN+rVV10 without spin, by our plane-wave PAW DFT code. That relaxed the cell's atoms again at its volume, to 0.003 eV/Å, and found its force constants by perturbation theory, at 300 eV and Γ. They were interpolated to 4×4×4 wavevectors. The long-ranged forces of the Born charges are left out in this cell, and the levels there are smeared by 0.05 eV. A mode's diffusivity sums its couplings to the others by the heat flux, and we gave that sum's delta function a Gaussian's standard deviation of 0.41 meV, which is four spacings of the lower half of the modes. The modes have Bose–Einstein statistics, and the structure is frozen at every temperature. Anharmonicity, the long free paths of sound waves, any electrons' heat and a film's interfaces are left out.", "known_error": "It usually reads low, and it failed its check on changes. For about 35 chalcogenide glasses and films at room temperature, it gave a median of about 0.75 of the measured value, and 0.6 to 1.15 for eight in ten. Most bulk selenides read about 0.7, as did Ge₂Sb₂Te₅, the best-measured film, while one laboratory's films and two Te-rich glasses mostly read high. It followed the changes among bulk Ge–Ga–Se glasses, but among like tellurides it did worse than assuming none. Other temperatures are unchecked, and many such glasses soften or crystallise below 600 K.", "at_300_k_w_per_m_k": 0.176, "along_x_y_and_z_at_300_k_w_per_m_k": [0.175, 0.172, 0.181], "by_temperature_w_per_m_k": {"100 K": 0.16, "150 K": 0.169, "200 K": 0.173, "250 K": 0.175, "300 K": 0.176, "400 K": 0.177, "500 K": 0.178, "600 K": 0.178}, "notes_on_the_results": {"cautions": ["Its response to a field was very uneven, or off by over 10% by the program's estimate, so it was run again without the field."]}}, "run_times": ["r²SCAN+rVV10 relaxation, perturbation theory with a field and Allen–Feldman sums in our DFT code (100 atoms): 912 s on 16 vCPUs (AMD EPYC).", "r²SCAN+rVV10 relaxation, perturbation theory and Allen–Feldman sums in our DFT code (100 atoms): 849 s on 16 vCPUs (AMD EPYC)."]}